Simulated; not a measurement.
{"formula": "Cu2MgSiS4", "space_group": "Pmn2_1", "property": "core-level binding energy in X-ray photoemission", "of": {"line": "S 2p3/2"}, "method": {"name": "HSE06 without the valence electrons' spin–orbit coupling, with a core electron taken out of one atom in a supercell of 32 atoms, and the valence electrons relaxed (ΔSCF)", "program": "dft", "known_error": "In our tests without moments, this calculation in HSE06 missed 25 measured lines of B to Ti by 0.45 eV on average, mostly on the low side."}, "notes": ["The hole leaves the supercell charged. The DFT code adds 0.41 eV for its periodic images, with the electrons' permittivity of 5.8 to 6.2 that it gives in r²SCAN.", "Counted from the valence band's top, an energy tells as much of that top as of the atom's charge, and a spectrum that is counted from the Fermi level would lie higher.", "The sites of S are numbered as the structure lists them, and a value without a site is the mean over its atoms.", "The energies are the calculation's own, with no measured line to set their scale. In the supercell, the DFT code's search for a lower state of the electrons was off. Satellites, vibrations and surfaces are left out.", "The remaining notes are on the crystal's structure and ground state.", "r²SCAN puts Cu's and Ag's filled d levels too high, so such a compound's gap is typically 0.6 to 1.1 eV too narrow, and can close."], "values": {"binding_energy_from_the_valence_band_top_eV": 161.34, "binding_energy_from_the_valence_band_top_by_site_eV": {"S1": 161.36, "S2": 161.3, "S3": 161.35}, "counted_from": "the valence band's top"}, "structure": {"cell": {"a": 7.543, "b": 6.406, "c": 6.17}, "sites": [["Cu", "4b", 0.2479, 0.1766, 0], ["Mg", "2a", 0, 0.3439, 0.4897], ["Si", "2a", 0, 0.678, 0.9919], ["S", "2a", 0, 0.3587, 0.889], ["S", "2a", 0, 0.6953, 0.3389], ["S", "4b", 0.2284, 0.8379, 0.8691]], "relaxed_in": "r²SCAN", "starting_structure": "a measured one from the Crystallography Open Database"}, "ground_state": {"method": "r²SCAN", "program": "dft", "energy_above_hull_meV_per_atom": 2, "magnetic_order": "none"}, "notes_on_the_results": {"notes": ["The same calculation in plain r²SCAN gives a mean of 164.09 eV. Part of that difference is the core's own, and alike in all of the element's crystals."]}, "run_times": {"this_property": ["HSE06 single point (16 atoms, 16 k-points): 16 s on 16 vCPUs (AMD EPYC).", "r²SCAN DFPT permittivity and Born charges with their ground state (16 atoms, 72 k-points, further k-points of its own for the field's response): 27 s on 16 vCPUs (AMD EPYC).", "pydefect, image-charge correction: 2 s on 4 vCPUs (AMD EPYC).", "HSE06 ΔSCF core-level binding energy from a ground state and a spin-polarised core-hole run, 3 runs (32 atoms, 2×2×2 k-mesh): 5.6 to 15 min each on 16 vCPUs (AMD EPYC), summing to 27 min.", "r²SCAN single point (16 atoms, 16 k-points): 7 s on 4 vCPUs (AMD EPYC).", "r²SCAN ΔSCF core-level binding energy from a ground state and a spin-polarised core-hole run, 3 runs (32 atoms, 2×2×2 k-mesh): 26 to 34 s each on 16 vCPUs (AMD EPYC), summing to 86 s.", "Together these used 7.8 vCPU-hours."]}}